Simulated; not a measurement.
{"formula": "YAl2Ge2", "space_group": "P-3m1", "property": "surface energy and work function", "of": {"face": "(1 0 -1 0)", "terminations": ["Y, with AlGe at 1.22 Å beneath it as cut", "AlGe, with AlGe at 1.22 Å beneath it as cut"]}, "method": {"name": "r²SCAN on a slab", "program": "dft", "known_error": "In our r²SCAN tests, work functions were 0.2 eV too low on average and up to 0.7 (37 faces of 16 crystals), and five elements' mean surface energies within 21% of measurement; compounds' are untested."}, "notes": ["The surface stress is rough: in our test on one face of a metal, it went from 0.8 to 1.9 N/m with the mesh and the thickness.", "The cut breaks 10.6 Y–Al (3.41 Å), 10.6 Y–Ge (3.00 Å) and 7.1 Al–Ge (2.53 Å) bonds per nm², besides 3.5 Al–Al (3.10 Å) contacts, for the two new faces together.", "The slab's two sides differ, so its energy and stress are their means, and any pair of numbers is in the order of the terminations.", "The slab is bare and stoichiometric. A learned potential (PET-OMat) chose its cut and starting positions, from which r²SCAN relaxed it, with its middle held. A reconstruction may have been missed, and no other thickness was tried."], "values": {"mean_surface_energy_J_per_m2": 0.98, "work_function_eV": [2.74, 4.63], "mean_tensile_surface_stress_averaged_over_directions_N_per_m": 0.7, "outer_atoms_move_out_from_slab_middle_A": [{"Y": -0.31}, {"Al": -0.47, "Ge": 0.12}]}, "structure": {"cell": {"a": 4.238, "c": 6.656}, "sites": [["Y", "1a", 0, 0, 0], ["Al", "2d", "1/3", "2/3", 0.3566], ["Ge", "2d", "1/3", "2/3", 0.7398]], "relaxed_in": "r²SCAN", "starting_structure": "a measured one from the Crystallography Open Database", "slab": {"atoms": 20, "thickness_A": 14.7, "surface_cell": {"a": 4.24, "b": 6.66, "gamma": 90.0}}}, "ground_state": {"method": "r²SCAN", "program": "dft", "energy_above_hull_meV_per_atom": 0, "magnetic_order": "none"}, "notes_on_the_results": {"notes": ["Another cut of this face gives 1.09 J/m²."]}, "run_times": {"this_property": ["The learned potential PET-OMat, first guess at the structure, which DFT may not use (5 atoms): 12 s on 4 vCPUs (AMD EPYC).", "The learned potential PET-OMat, screening and relaxations of candidate slabs, 3 runs (at most 112 atoms): from 27 s (1 face) to 2.9 min (12 faces) on 16 vCPUs (AMD EPYC), summing to 4.1 min.", "r²SCAN relaxation in a fixed cell (30 atoms, 36 k-points, cell with vacuum, 5 steps): 24 s on 16 vCPUs (AMD EPYC).", "r²SCAN relaxation in a fixed cell (10 atoms, 81 k-points, cell with vacuum, 5 steps): 9 s on 4 vCPUs (Intel Xeon 6975P-C).", "r²SCAN single point (30 atoms, 78 k-points, cell with vacuum): 25 s on 16 vCPUs (AMD EPYC).", "r²SCAN single point, 3 runs: from 8 s (10 atoms, 169 k-points, cell with vacuum) to 45 s (5 atoms, 2,106 k-points) on 4 vCPUs (Intel Xeon 6975P-C), summing to 62 s.", "r²SCAN relaxation in a fixed cell, 2 runs (cell with vacuum): 30 s (40 atoms, 25 k-points, 5 steps) and 34 s (20 atoms, 54 k-points, 7 steps) on 16 vCPUs (AMD EPYC).", "r²SCAN single point, 3 runs: from 21 s (20 atoms, 117 k-points, cell with vacuum) to 35 s (40 atoms, 49 k-points, cell with vacuum) on 16 vCPUs (AMD EPYC), summing to 79 s.", "r²SCAN single point (5 atoms, 2,106 k-points): 48 s on 4 vCPUs (AMD EPYC).", "Together these used 2.1 vCPU-hours.", "These runs were for 4 cuts of its faces together."]}}